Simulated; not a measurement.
{"formula": "CdZnTe2", "space_group": "Cm", "property": "doping limits", "method": {"name": "r²SCAN+rVV10 supercells of the charged native defects, at one k-point, corrected for their size, and set against HSE06's band edges", "program": "VASP 6.6.1, with our DFT code for the band edges and the permittivity, and pydefect 0.10.1 for the correction", "known_error": "Where two crystals' limits differed by 0.75 eV or more, the one with the lower value had reached the higher measured carrier density in 26 of 26 p-type pairs, mostly against three oxides, and 36 of 47 n-type ones, and in wide gaps the limits can be too hopeful by 0.7 eV or more."}, "notes": ["A limit is the Fermi level at which the first of these native defects costs nothing, and says nothing of whether a dopant dissolves or is shallow.", "The remaining notes are on the crystal's structure and ground state.", "The gap in r²SCAN+rVV10 is typically 20 to 30% too narrow, by our tests.", "With spin–orbit coupling a gap in r²SCAN+rVV10 is usually too narrow, so it needn't be nearer the real one than the gap without."], "caution": "Some of these results are doubtful; see the notes after them.", "values": {"host_band_gap_eV": 1.84, "p_type_limit_above_valence_band_eV": -0.48, "n_type_limit_below_conduction_band_eV": 0.13, "growth_for_these_limits": "the best for each doping", "are_only_lower_bounds": true}, "structure": {"cell": {"a": 16.469, "b": 4.433, "c": 7.714, "beta": 117.39}, "sites": [["Cd", "2a", 0, 0, 0], ["Cd", "2a", 0.2414, 0, 0.9093], ["Zn", "2a", 0.4921, 0, 0.4873], ["Zn", "2a", 0.7496, 0, 0.4172], ["Te", "2a", 0.0501, 0, 0.6985], ["Te", "2a", 0.3097, 0, 0.3185], ["Te", "2a", 0.5676, 0, 0.248], ["Te", "2a", 0.8088, 0, 0.7966]], "relaxed_in": "r²SCAN+rVV10", "starting_structure": "a calculated one from the Alexandria database"}, "ground_state": {"method": "r²SCAN+rVV10", "program": "our DFT code", "energy_above_hull_meV_per_atom": 19, "magnetic_order": "none"}, "notes_on_the_results": {"notes": ["The limits are from vacancies of Cd, Zn and Te; interstitial Cd, Zn and Te; the antisites Te on Cd, Te on Zn, Cd on Te and Zn on Te. Of the sites of Te, only three were calculated. Net charges are in brackets, with any spin. With its electrons paired, each is taken at its usual charges, or, if it has none, at growing charges of both signs, up to one that is too great for it, and beyond 4 only as far as its ions' full charges lead. Unpaired electrons are tried where one of those states has a level for them. A listed state needn't be the defect's stable one anywhere in the gap, and at a high charge may include carriers that the host traps beside it. The supercell has 48 atoms, and its images lie 10.6 Å apart. There, at one mean-value k-point, away from Γ, VASP relaxed 93 defect structures with PBEsol, and then, with r²SCAN+rVV10, each defect's best at each charge that it held. A relaxation stops, often at its first step in the second functional, once it is predicted to gain under 4 meV more in the first or 8 meV in the second, and that gain is counted. One that runs out of steps may have up to 50 meV left. The size correction (after Kumagai and Oba) uses a static permittivity of 10.0 to 10.6 by axis.", "Aligned by the mean electrostatic potential, HSE06's valence-band top lies 0.23 eV below r²SCAN+rVV10's, and its conduction-band bottom 0.21 eV above r²SCAN+rVV10's, whose gap is 1.40 eV with the supercell's settings. These values leave out spin–orbit coupling, which narrows the ground state's gap by 0.25 eV. The chemical potentials are bounded by the crystal's competing phases, calculated in our DFT code with r²SCAN+rVV10 at 0 K. Any lower form of its own formula is ignored. These energies put the crystal 19 meV per atom above its competing phases of other formulas, which is within the functional's error, so it is taken as level with them, which narrows the chemical potentials' range or fixes them.", "p-type limit: −0.48 eV, counted from the valence-band top into the gap, and so inside the band. Only with the Fermi level there would Te on Zn (2+) and interstitial Cd (2+) cost nothing. This is with chemical potentials, counted from the elements at 0 K, of −0.97 eV for Cd, −1.01 eV for Zn and −0.06 eV for Te, in equilibrium with solid CdTe from the Materials Project and solid ZnTe from the Materials Project.", "In that growth, with the Fermi level at the valence-band top, the formation energies, in the order in which the donors would pin it, are 0.97 eV for Te on Zn (2+), 0.97 eV for interstitial Cd (2+), 1.07 eV for Te on Cd (2+), 1.16 eV for interstitial Zn (2+), 1.49 eV for the Te vacancy (2+), 1.00 eV for Te on Zn (+, spin 1/2), 1.13 eV for Te on Cd (+, spin 1/2), 2.40 eV for Cd on Te (2+), 3.01 eV for Zn on Te (2+), 1.75 eV for interstitial Cd (+, spin 1/2), 1.89 eV for interstitial Zn (+, spin 1/2), 2.60 eV for the Te vacancy (+, spin 1/2), 3.11 eV for Cd on Te (+, spin 1/2) and 3.46 eV for Zn on Te (+, spin 1/2). Te on Zn (2+) has 4 Te at 2.82 to 3.05 Å, where Zn had 4 Te at 2.63 to 2.68 Å.", "n-type limit: 0.13 eV, counted from the conduction-band bottom into the gap. With the Fermi level there, the Zn vacancy (2−) costs nothing. By HSE06's edges that is too near the edge to tell whether n-type doping is hindered. This is with chemical potentials, counted from the elements at 0 K, of 0.00 eV for Cd, −0.03 eV for Zn and −1.03 eV for Te, in equilibrium with elemental Cd, solid CdTe from the Materials Project and solid ZnTe from the Materials Project.", "In that growth, with the Fermi level at the conduction-band bottom, the formation energies, in the order in which the acceptors would pin it, are −0.25 eV for the Zn vacancy (2−), −0.18 eV for the Cd vacancy (2−), 0.70 eV for the Te vacancy (2−), 1.46 eV for the Te vacancy (3−, spin 1/2), 1.47 eV for Zn on Te (2−), 2.31 eV for Zn on Te (3−, spin 1/2), 3.12 eV for Zn on Te (4−), 1.60 eV for Cd on Te (2−), 3.26 eV for Cd on Te (4−), 2.82 eV for Cd on Te (3−, spin 1/2), 0.96 eV for the Cd vacancy (−, spin 1/2), 1.05 eV for the Te vacancy (−, spin 1/2), 1.18 eV for the Zn vacancy (−, spin 1/2), 2.78 eV for interstitial Te (2−), 1.56 eV for Cd on Te (−, spin 1/2), 1.58 eV for Zn on Te (−, spin 1/2) and 3.00 eV for interstitial Te (−, spin 1/2). Where a defect costs more at a greater charge, by these energies it never takes that charge with the Fermi level in the gap. Around the Zn vacancy (2−), its 4 nearest Te (at first 2.66 Å away) move about 0.15 Å inwards.", "Te on Cd (4+), Te on Cd (3+), Te on Zn (4+), Te on Zn (3+), Cd on Te (4+), Cd on Te (3+), Zn on Te (4+) and Zn on Te (3+) are left out, since each doesn't hold that charge here, and takes electrons from the valence band or from distant atoms. Whether a defect holds a charge was tested only in PBEsol or r²SCAN, so a state that is left out might be held with the Fermi level between r²SCAN's band edge and HSE06's. The p-type limit lies beyond r²SCAN's own band edge, so such a state could pin the Fermi level sooner. A hole or an electron in a wide orbital that is made of a band's own states is taken to move with that band's edge from r²SCAN to HSE06. The formation energies above include that change, which is 0.23 eV for the Zn vacancy (−, spin 1/2) and 0.21 eV for Cd on Te (3−, spin 1/2).", "A separate study of Cd on Zn found a state at a charge of +1 that isn't counted here. In the same growth it would put the p-type limit at −0.27 eV, so the one that is given may be too hopeful.", "The remaining notes are on the crystal's structure and ground state.", "Another structure of this formula, one from the Materials Project in space group I-42d, lies 15 meV per atom below the crystal."]}, "run_times": {"this_property": ["Our DFT code, r²SCAN single point, 2 runs (8 atoms): 11 s (45 k-points) and 26 s (160 k-points) on 4 vCPUs (AMD EPYC).", "Our DFT code, r²SCAN single point with band energies, 2 runs (8 atoms, 45 k-points): 12 s (bands at 5 k-points) and 32 s (bands at 92 k-points) on 4 vCPUs (AMD EPYC).", "Our DFT code, HSE06 single point (8 atoms, 72 k-points): 2.5 min on 16 vCPUs (AMD EPYC).", "Our DFT code, r²SCAN single point with band energies (8 atoms, 80 k-points, bands at 4 k-points): 19 s on 4 vCPUs (AMD EPYC).", "Our DFT code, r²SCAN DFPT Γ-point phonons, permittivity and Born charges with their ground state (8 atoms, 96 k-points, 450-point k-mesh for the density and further k-points of its own for the field's response): 2.1 min on 16 vCPUs (AMD EPYC).", "pydefect, finite-size charge corrections, 124 runs: 2 to 3 s each on 4 vCPUs (AMD EPYC), summing to 5.5 min.", "Its runs, timed or not, include those on the perfect crystal, and any on an element, but not those behind its hull of competing phases."]}}